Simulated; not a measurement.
{"formula": "C12H9CdCl2N3", "space_group": "P-1", "property": "effective masses", "method": {"name": "r²SCAN+rVV10 without spin–orbit coupling or phonons, as the bare bands' conductivity masses, averaged over each edge's carriers at 300 K", "program": "The DFT code and BoltzTraP2 26.3.1"}, "notes": ["A carrier's mass is the harmonic mean over directions.", "The distance to the next band is the least at one k-point, among the states within 0.1 eV of the edge.", "A density-of-states mass gives the effective density of states at 300 K, and can lie under the conductivity mass where a band isn't parabolic.", "Values are capped at 50 mₑ. A heavier mass is only rough, and the interpolation's noise can make it far too light.", "Coordinates of k are in the reciprocal axes of the conventional cell.", "The remaining notes are on the crystal's structure and ground state.", "In a crystal of molecules, the gap in r²SCAN+rVV10 was typically 35 to 45% narrower than by G₀W₀ in our tests."], "structure": {"cell": {"a": 7.687, "b": 8.801, "c": 9.377, "alpha": 103.36, "beta": 100.22, "gamma": 102.17}, "sites": [["Cd", "2i", 0.2021, 0.011, 0.1543], ["C", "2i", 0.1208, 0.397, 0.6673], ["C", "2i", 0.1363, 0.3082, 0.5297], ["C", "2i", 0.1548, 0.3447, 0.7978], ["C", "2i", 0.1895, 0.1655, 0.5261], ["C", "2i", 0.2109, 0.2048, 0.7969], ["C", "2i", 0.2283, 0.1168, 0.6589], ["C", "2i", 0.2688, 0.942, 0.4663], ["C", "2i", 0.3081, 0.8015, 0.3744], ["C", "2i", 0.3266, 0.674, 0.1351], ["C", "2i", 0.3529, 0.6779, 0.4306], ["C", "2i", 0.3724, 0.5461, 0.1821], ["C", "2i", 0.3849, 0.5485, 0.3319], ["N", "2i", 0.2157, 0.0536, 0.4084], ["N", "2i", 0.2781, 0.975, 0.6166], ["N", "2i", 0.2948, 0.7983, 0.2286], ["H", "2i", 0.0806, 0.5091, 0.6762], ["H", "2i", 0.1067, 0.3452, 0.4275], ["H", "2i", 0.1342, 0.4146, 0.9018], ["H", "2i", 0.2417, 0.167, 0.8984], ["H", "2i", 0.3263, 0.9131, 0.6885], ["H", "2i", 0.3162, 0.6794, 0.0195], ["H", "2i", 0.3619, 0.6833, 0.5485], ["H", "2i", 0.3982, 0.4466, 0.104], ["H", "2i", 0.4184, 0.4486, 0.3699], ["Cl", "2i", 0.0264, 0.8172, 0.8918], ["Cl", "2i", 0.5051, 0.1847, 0.1591]], "relaxed_in": "r²SCAN+rVV10", "starting_structure": "a measured one from the Crystallography Open Database"}, "values": {"electron_mass_mₑ": 8.0, "electron_masses_by_direction_mₑ": {"at 9° from b": 4.0, "at 20° from a": 11, "at 16° from the normal to the ab plane": 30}, "electron_density_of_states_mass_mₑ": 7.1, "effective_density_of_conduction_states_at_300_K_per_cm3": 4.7e+20, "conduction_bottom_at": "zone-boundary point k = (0.5, 0, 0)", "distance_to_the_next_conduction_band_eV": 0.02, "hole_mass_mₑ": 6.1, "hole_masses_by_direction_mₑ": {"at 15° from a": 2.5, "at 6° from [111]": 11, "at 5° from [01−1]": "over 50"}, "hole_density_of_states_mass_mₑ": 7.1, "effective_density_of_valence_states_at_300_K_per_cm3": 4.8e+20, "valence_top_at": "zone-boundary point k = (0.5, 0, 0)", "distance_to_the_next_valence_band_eV": 0.18}, "ground_state": {"method": "r²SCAN+rVV10", "program": "dft", "energy_above_hull_meV_per_atom": 179, "magnetic_order": "none"}, "notes_on_the_results": {"notes": ["Holes, whose edge lies at the zone-boundary point k = (0.5, 0, 0): 2.52 mₑ at 15° from a, 11.0 at 6° from [111] and 190 at 5° from [01−1], with a harmonic mean of 6.10. Their density-of-states mass, with all bands and valleys, is 7.11 mₑ. At the edge's own wavevector, the next band lies 0.29 eV lower. Among the states within 0.1 eV of the edge, that vertical distance falls to about 0.18 eV.", "The remaining notes are on the crystal's structure and ground state.", "Its volume ends 5% smaller than in the measured structure from which it began. The calculation leaves out thermal and zero-point expansion."], "on_the_method": {"known_error": "We have no test on crystals of molecules or on bands as narrow as its electrons' and holes', whose masses depend strongly on the functional, and whose real carriers often hop as small polarons."}}, "run_times": {"this_property": ["r²SCAN+rVV10 single point with band energies, 5 runs (54 atoms, 18 k-points): from 15 s (bands at 162 k-points) to 50 s (bands at 320 k-points) on 16 vCPUs (AMD EPYC), summing to 2.7 min.", "BoltzTraP2, band interpolation and Boltzmann transport (54 atoms, 5 bands, 468 irreducible k-points): 5 s on 4 vCPUs (AMD EPYC).", "Together these used 44 vCPU-minutes."]}}